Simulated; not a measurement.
{"formula": "Fe3Sn2", "space_group": "R-3m", "property": "sound speeds, the Debye temperature, and rough estimates of the thermal conductivity", "method": {"name": "Christoffel's equation for sound, starting from the crystal as relaxed in revPBE+D3", "program": "dft", "run_in": "revPBE+D3", "by_quantity": ["Debye temperature, longitudinal speed of sound, transverse speed of sound: revPBE+D3, from the elastic constants"], "in_general": "The elastic constants, from strained cells in the ground state's own method, give the speeds and the Debye temperature. Cahill's model gives the conductivity of a glass, and Slack's formula a rough one for the crystal, with no scattering calculated and the anharmonicity guessed from Poisson's ratio. In our test on 51 measured crystals, with r²SCAN's elastic constants, Slack's was typically off by a factor of 2.6, either way. The ground state's own program gives the stresses. Our own scripts fit the elastic constants to them, and apply the published formulas."}, "caution": "Some of these results are doubtful; see the notes after them.", "values": {"longitudinal_sound_speed_of_a_polycrystal_in_km/s": 4.84, "shear_sound_speed_of_a_polycrystal_in_km/s": 2.77, "Debye_mean_of_the_sound_speeds_in_km/s": 3.06, "highest_sound_speed_in_any_direction_in_km/s": 5.25, "lowest_sound_speed_in_any_direction_in_km/s": 2.42, "acoustic_impedance_of_a_polycrystal_in_MRayl": 42.2, "Debye_temperature_from_the_elastic_constants_in_K": 366, "least_lattice_thermal_conductivity_at_300_K_by_Cahill's_model_in_W/(m_K)": 0.85, "lattice_thermal_conductivity_at_300_K_by_Slack's_formula_in_W/(m_K)": null}, "structure": {"cell": {"a": 5.255, "c": 19.349}, "sites": [["Fe", "18h", 0.1625, 0.8375, 0.4478], ["Sn", "6c", 0, 0, 0.0988], ["Sn", "6c", 0, 0, 0.3316]], "relaxed_in": "revPBE+D3", "starting_structure": "a calculated one from the Materials Project"}, "notes_on_the_results": {"notes": ["Sound, from the elastic constants by the DFT code's revPBE+D3: in a polycrystal 4.84 km/s lengthwise and 2.77 in shear, from a bulk modulus of 116 GPa, a shear modulus of 66.7 GPa and a density of 8.72 g/cm³. Its acoustic impedance is 42.2 MRayl.", "The three waves' speeds in km/s are 5.18, 3.00 and 2.42 along a; 4.61, 2.69 and 2.69 along c. Over all directions they range from 2.42 to 5.25.", "Debye temperature: 366 K, from a mean speed of 3.06 km/s, which is over the single crystal's directions and weights the slowest waves most.", "Cahill's model gives 0.85 W/(m K) at 300 K for the conductivity that its lattice would have as a glass, which is roughly the least that it could have.", "In revPBE+D3 it is a metal, whose electrons carry and scatter heat, so Slack's estimate is left out.", "A strain moves atoms by up to 0.08 Å, so a constant may depend on the strain's size."]}, "run_times": {"this_calculation": ["revPBE+D3 relaxation in a fixed cell for the elastic constants, 5 runs (10 atoms, 13×13×13 k-mesh, spin-polarised): from 47 s (3 steps) to 13 min (6 steps) on 16 vCPUs, summing to 34 min.", "revPBE+D3 single point for the elastic constants (10 atoms, 13×13×13 k-mesh, spin-polarised): 91 s on 16 vCPUs (Intel Xeon).", "Together these used 9.6 vCPU-hours."]}}